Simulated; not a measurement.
{"material": "amorphous SiO₂/largely crystalline HfO₂ with an oxide layer of 50% Ba and 50% Nb", "family": "dipole layers between amorphous silica and largely crystalline hafnia", "design": {"dopant": "Ba", "codopant": "Nb", "share": 50}, "added_cations_1e14_per_cm2": {"Ba": 3.63, "Nb": 3.63}, "method": "Learned potentials made this structure. NEP89 quenched the two films, and PET-MAD relaxed them, and then, with every mass set to 25 u, melted the middle of the stack at 5000 K, held it at 3200 K for 4.5 ps, cooled it to 1400 K in 9 ps and then to 100 K, and relaxed it. r²SCAN at 500 eV (PAW, Γ point, dipole correction) then relaxed it for up to 12 steps, towards 0.12 eV/Å. Atoms tagged 0 stayed where the potentials put them, and those tagged 2 moved as one body. The undoped stacks' and crystalline oxides' values were calculated beforehand in the DFT code, with the same PAW files. A threshold shift is the vacuum step of a blank, which is the same stack with a layer of HfO₂, less this stack's.", "check_against_measurements": "This method missed its check: for six elements, differences between mean shifts were 0.32 V off, where 0.25 was allowed and predicting no change gives 0.44. That supports a large change's direction, and not its size. The other quantities are unchecked. No measured shift was compared for Ba. No measured shift was compared for Nb.", "limits": "There is no silicon channel, gate metal or fixed charge, and the layer was put at the interface by hand. The potentials have no explicit long-range electrostatics. PET-MAD's energies favour large dipoles more than r²SCAN's do, so it probably exaggerates differences between layers. The slab's free faces can set its gap. The melt's height is fixed by an assumed volume for each oxide, which the added thickness mostly repeats.", "note": "This is one small glass. Its step scatters from glass to glass by 0.6 to 1.2 V, depending on the layer, so only the mean of many is a prediction. A state's shares are as the DFT code divides it among the atoms, and another division would give other shares.", "zero_of_the_shifts": "The blank only adds HfO₂ to HfO₂, which should shift nothing, yet its vacuum step lies 0.26 ± 0.05 V from that of the stack with no layer, for an unknown cause. So the zero of these shifts is unsure by about that much, and those from the blank were mostly more negative than the measured ones.", "threshold_shift_of_all_cells_V": {"mean": -0.804, "standard_error": 0.074, "cells": 128, "mean_from_the_stack_with_no_layer": -0.539}, "r2SCAN": {"vacuum_step_hafnia_less_silica_eV": -1.047, "slab_gap_eV": 3.067, "highest_filled_state_shares": {"Si": 0.0, "O": 0.94, "Hf": 0.02, "Nb": 0.04, "Ba": 0.0}, "lowest_empty_state_shares": {"Si": 0.01, "O": 0.34, "Hf": 0.05, "Nb": 0.59, "Ba": 0.0}, "threshold_shift_V": -0.737, "largest_force_left_eV_per_angstrom": 0.1, "dopants": {"Ba": {"effective_coordination_number": 6.09, "oxygen_bond_angstrom": 2.783, "share_of_its_oxygens_on_Si": 0.7, "share_of_its_oxygens_on_Hf": 0.4}, "Nb": {"effective_coordination_number": 5.04, "oxygen_bond_angstrom": 1.954, "share_of_its_oxygens_on_Si": 0.35, "share_of_its_oxygens_on_Hf": 0.7}}, "Si_O_Si_bridges": 40, "oxygens_on_one_Si": 16, "O_O_bonds": 0}, "structure_from_the_learned_potentials": {"cell_angstrom": [10.5, 10.5, 30.0], "elements": "Si Si Si O O Si O Si O O O O O Si O Si O Si O O O Si O O Si O O O O O Si Si Si O Si Si O Si O O O O Si O Si O O O O O Si Si O O O Si Si O O O Si O O Si O O O O O O O O O O Hf O Hf Hf Hf O O Hf O O O O O O Hf Hf O Hf Hf O O Hf Hf O O Hf Hf Hf O O O Hf O Hf O Hf Hf O O O O O Hf O O Hf O O O O O O O O O O Hf O O O O O Hf O O Hf O O O Hf O O Nb Nb Nb Ba O O O O O O O O O Ba Nb O O O Ba Ba", "tags": "0111111110000101010111011111001000110011111001111100000000010000100101112111222211211221122121221212212121112212111211221111212112112221212222211111111111111111111111", "positions_angstrom": [[6.223, 4.49, 6.661], [6.222, 4.798, 9.926], [8.812, 1.961, 10.924], [9.99, 3.754, 13.68], [5.433, 6.259, 10.048], [1.349, 5.465, 10.85], [1.165, 4.733, 9.397], [4.289, 6.348, 14.863], [3.099, 9.247, 16.245], [4.187, 0.811, 6.01], [7.568, 8.087, 6.112], [6.368, 3.982, 8.189], [7.666, 4.291, 5.913], [9.64, 7.862, 13.397], [9.73, 7.758, 7.593], [10.011, 3.844, 15.289], [4.166, 2.169, 8.204], [9.687, 0.179, 13.05], [9.373, 4.705, 7.847], [9.967, 1.076, 11.663], [4.969, 7.867, 14.848], [4.075, 9.27, 14.952], [4.89, 8.663, 6.465], [8.629, 0.739, 14.062], [1.658, 9.194, 12.968], [7.67, 4.982, 10.63], [0.808, 0.005, 13.486], [9.242, 9.192, 12.524], [3.679, 10.112, 8.304], [10.27, 10.38, 7.321], [7.154, 10.127, 9.55], [9.988, 9.17, 8.334], [6.169, 7.696, 6.921], [6.127, 0.39, 8.486], [5.349, 7.861, 9.793], [4.085, 4.383, 12.277], [9.416, 6.224, 5.564], [9.2, 7.764, 6.058], [7.662, 0.893, 10.462], [2.704, 4.832, 11.488], [1.927, 9.458, 11.351], [0.013, 4.998, 11.57], [2.079, 8.447, 10.067], [8.571, 9.499, 9.012], [10.389, 3.931, 8.86], [1.486, 7.03, 10.544], [6.195, 9.124, 10.52], [8.049, 2.849, 11.997], [0.808, 7.846, 13.241], [8.895, 6.606, 12.737], [9.216, 4.729, 6.217], [3.746, 9.859, 6.684], [6.428, 7.874, 8.544], [5.076, 3.48, 6.055], [2.205, 9.547, 6.143], [0.645, 10.102, 5.987], [0.906, 2.618, 6.318], [0.977, 9.071, 8.955], [0.717, 1.18, 5.516], [5.228, 4.053, 11.077], [3.995, 2.358, 6.584], [5.842, 6.102, 6.623], [2.51, 2.918, 6.192], [4.596, 0.791, 8.967], [4.335, 0.952, 10.522], [0.59, 2.769, 7.938], [10.373, 3.712, 5.641], [3.126, 9.228, 13.605], [10.183, 8.895, 5.292], [7.342, 4.682, 13.718], [0.826, 3.283, 16.189], [3.709, 8.142, 9.823], [9.763, 4.664, 22.886], [2.697, 8.79, 19.048], [8.025, 4.785, 19.122], [3.814, 2.972, 12.991], [1.014, 0.529, 23.178], [6.263, 8.438, 24.275], [2.759, 3.191, 24.278], [6.263, 9.912, 22.886], [2.948, 3.827, 18.101], [2.675, 1.817, 20.495], [6.262, 1.939, 22.693], [9.554, 3.492, 18.385], [2.932, 6.463, 15.699], [4.511, 1.894, 24.651], [1.012, 1.9, 24.651], [7.886, 3.181, 20.506], [6.461, 7.524, 20.693], [9.762, 3.193, 24.278], [2.764, 9.914, 22.892], [9.652, 9.949, 20.456], [6.259, 3.19, 24.277], [9.245, 8.004, 14.93], [1.012, 7.148, 24.651], [9.766, 8.442, 24.28], [6.994, 4.188, 15.595], [2.763, 1.942, 22.692], [3.134, 0.978, 18.776], [4.512, 0.528, 23.177], [4.51, 5.776, 23.171], [9.739, 2.416, 20.334], [6.266, 7.188, 22.689], [4.71, 8.521, 20.628], [8.008, 1.895, 24.649], [6.16, 2.07, 20.399], [1.191, 3.049, 19.841], [2.857, 7.36, 20.498], [8.013, 7.145, 24.644], [1.012, 5.781, 23.175], [4.428, 10.004, 19.201], [1.008, 4.342, 24.704], [9.637, 0.826, 19.064], [6.14, 3.74, 18.895], [0.377, 8.341, 20.278], [4.511, 4.336, 24.699], [9.493, 7.015, 16.678], [0.932, 5.773, 17.876], [9.768, 1.944, 22.694], [2.763, 8.44, 24.278], [4.441, 5.931, 21.017], [4.345, 5.567, 13.428], [8.15, 0.726, 21.133], [4.273, 3.144, 20.555], [8.011, 4.337, 24.7], [0.861, 0.711, 21.072], [9.765, 9.914, 22.891], [7.848, 5.973, 21.034], [9.927, 5.415, 15.641], [6.262, 4.661, 22.886], [4.416, 4.722, 19.303], [7.632, 5.488, 17.107], [4.514, 7.143, 24.644], [2.761, 7.191, 22.691], [9.773, 7.194, 22.692], [9.838, 4.812, 20.303], [8.011, 5.776, 23.173], [1.222, 6.15, 21.059], [2.759, 4.664, 22.889], [8.012, 0.526, 23.178], [4.514, 9.584, 24.702], [8.011, 9.586, 24.703], [1.015, 9.59, 24.708], [2.325, 7.671, 17.3], [6.073, 0.726, 18.94], [8.154, 8.528, 20.524], [8.717, 4.728, 12.4], [0.994, 4.002, 18.026], [6.209, 7.146, 17.186], [5.941, 1.336, 12.755], [6.185, 6.362, 18.992], [7.67, 8.154, 16.907], [0.494, 8.195, 17.066], [3.308, 6.389, 18.768], [5.423, 5.712, 15.914], [5.214, 8.556, 17.819], [8.663, 3.102, 15.847], [5.016, 0.051, 14.928], [9.088, 6.683, 18.788], [7.695, 0.654, 16.474], [9.853, 6.695, 20.534], [9.599, 2.931, 9.892], [5.88, 2.659, 15.734], [4.456, 0.645, 21.027], [2.082, 1.876, 11.258], [3.476, 1.989, 16.06]]}, "structure_after_r2SCAN": {"cell_angstrom": [10.5, 10.5, 30.0], "elements": "Si Si Si O O Si O Si O O O O O Si O Si O Si O O O Si O O Si O O O O O Si Si Si O Si Si O Si O O O O Si O Si O O O O O Si Si O O O Si Si O O O Si O O Si O O O O O O O O O O Hf O Hf Hf Hf O O Hf O O O O O O Hf Hf O Hf Hf O O Hf Hf O O Hf Hf Hf O O O Hf O Hf O Hf Hf O O O O O Hf O O Hf O O O O O O O O O O Hf O O O O O Hf O O Hf O O O Hf O O Nb Nb Nb Ba O O O O O O O O O Ba Nb O O O Ba Ba", "tags": "0111111110000101010111011111001000110011111001111100000000010000100101112111222211211221122121221212212121112212111211221111212112112221212222211111111111111111111111", "positions_angstrom": [[6.223, 4.49, 6.661], [6.227, 4.764, 9.829], [8.804, 1.965, 10.905], [9.967, 3.68, 13.382], [5.455, 6.231, 10.021], [1.405, 5.478, 10.707], [1.213, 4.742, 9.265], [4.2, 6.27, 14.707], [3.136, 9.306, 16.086], [4.187, 0.811, 6.01], [7.568, 8.087, 6.112], [6.368, 3.982, 8.189], [7.666, 4.291, 5.913], [9.64, 7.868, 13.066], [9.73, 7.758, 7.593], [9.933, 3.843, 14.976], [4.166, 2.169, 8.204], [9.792, 0.172, 12.926], [9.373, 4.705, 7.847], [10.028, 1.146, 11.598], [5.017, 7.767, 14.881], [4.13, 9.225, 14.821], [4.89, 8.663, 6.465], [8.734, 0.69, 13.949], [1.718, 9.143, 12.861], [7.704, 4.948, 10.448], [0.905, -0.028, 13.392], [9.364, 9.25, 12.241], [3.679, 10.112, 8.304], [10.27, 10.38, 7.321], [7.154, 10.114, 9.549], [9.988, 9.17, 8.334], [6.169, 7.696, 6.921], [6.127, 0.39, 8.486], [5.37, 7.837, 9.794], [4.098, 4.364, 12.132], [9.416, 6.224, 5.564], [9.2, 7.764, 6.058], [7.684, 0.87, 10.454], [2.761, 4.839, 11.312], [2.009, 9.473, 11.272], [0.073, 4.999, 11.411], [2.125, 8.456, 10.003], [8.571, 9.499, 9.012], [10.389, 3.931, 8.86], [1.528, 7.042, 10.454], [6.202, 9.105, 10.524], [7.981, 2.872, 11.906], [0.814, 7.821, 13.083], [8.915, 6.677, 12.285], [9.216, 4.729, 6.217], [3.746, 9.859, 6.684], [6.428, 7.874, 8.544], [5.076, 3.48, 6.055], [2.205, 9.547, 6.143], [0.645, 10.102, 5.987], [0.906, 2.618, 6.318], [0.977, 9.071, 8.955], [0.717, 1.18, 5.516], [5.257, 3.999, 10.973], [3.995, 2.358, 6.584], [5.842, 6.102, 6.623], [2.51, 2.918, 6.192], [4.596, 0.791, 8.967], [4.33, 0.944, 10.513], [0.59, 2.769, 7.938], [10.373, 3.712, 5.641], [3.201, 9.037, 13.482], [10.183, 8.895, 5.292], [7.369, 4.884, 13.486], [0.739, 3.277, 15.862], [3.745, 8.12, 9.762], [9.613, 4.761, 22.445], [2.545, 8.861, 18.697], [7.887, 4.874, 18.717], [3.75, 2.983, 12.864], [0.864, 0.626, 22.738], [6.113, 8.535, 23.835], [2.609, 3.288, 23.838], [6.113, 10.008, 22.446], [2.829, 3.919, 17.672], [2.54, 1.913, 20.06], [6.112, 2.036, 22.253], [9.442, 3.589, 17.973], [2.779, 6.553, 15.351], [4.361, 1.992, 24.21], [0.863, 1.996, 24.211], [7.753, 3.27, 20.075], [6.283, 7.589, 20.228], [9.612, 3.29, 23.838], [2.614, 10.011, 22.452], [9.477, 10.025, 20.023], [6.11, 3.287, 23.837], [9.088, 7.958, 14.548], [0.863, 7.244, 24.211], [9.616, 8.539, 23.84], [6.888, 4.207, 15.262], [2.613, 2.039, 22.252], [2.97, 1.044, 18.357], [4.362, 0.625, 22.737], [4.36, 5.873, 22.731], [9.601, 2.489, 19.895], [6.116, 7.285, 22.248], [4.552, 8.62, 20.273], [7.858, 1.992, 24.209], [6.026, 2.163, 19.958], [1.06, 3.144, 19.422], [2.75, 7.422, 20.105], [7.864, 7.242, 24.204], [0.862, 5.878, 22.735], [4.278, 10.076, 18.81], [0.859, 4.439, 24.264], [9.46, 0.892, 18.608], [6.041, 3.772, 18.405], [0.196, 8.427, 19.842], [4.361, 4.433, 24.259], [9.419, 7.033, 16.294], [0.8, 5.897, 17.493], [9.619, 2.041, 22.254], [2.613, 8.537, 23.838], [4.336, 6.011, 20.578], [4.374, 5.578, 13.244], [7.996, 0.83, 20.688], [4.146, 3.244, 20.075], [7.861, 4.434, 24.26], [0.699, 0.818, 20.626], [9.615, 10.011, 22.451], [7.706, 6.065, 20.606], [9.904, 5.424, 15.268], [6.112, 4.758, 22.446], [4.332, 4.816, 18.822], [7.556, 5.62, 16.672], [4.364, 7.24, 24.204], [2.611, 7.288, 22.251], [9.623, 7.29, 22.252], [9.708, 4.893, 19.897], [7.861, 5.873, 22.733], [1.08, 6.25, 20.632], [2.609, 4.761, 22.449], [7.862, 0.623, 22.738], [4.365, 9.682, 24.262], [7.861, 9.683, 24.263], [0.865, 9.687, 24.268], [2.153, 7.736, 16.972], [5.901, 0.832, 18.508], [7.959, 8.629, 20.082], [8.738, 4.769, 12.172], [0.878, 4.105, 17.642], [6.159, 7.255, 16.762], [5.941, 1.344, 12.679], [6.07, 6.351, 18.568], [7.636, 8.243, 16.56], [0.356, 8.323, 16.642], [3.179, 6.468, 18.362], [5.202, 5.544, 15.794], [5.276, 8.627, 17.62], [8.56, 3.16, 15.534], [5.102, -0.038, 14.747], [8.948, 6.76, 18.38], [7.724, 0.674, 16.292], [9.709, 6.778, 20.115], [9.602, 2.945, 9.883], [5.822, 2.637, 15.21], [4.304, 0.743, 20.594], [2.06, 1.946, 11.074], [3.422, 2.014, 15.764]]}, "run_times": ["melt and quench of 2 cells with the learned potential PET-MAD, 64 runs (166 atoms): 2,887 to 5,037 s each on 4 vCPUs (AMD EPYC, Intel Xeon).", "r²SCAN relaxation, 128 runs (166 atoms): 111 to 1,310 s each on 16 vCPUs (AMD EPYC, Intel Xeon).", "HSE06 single point, 4 runs (166 atoms): 377 to 458 s each on 16 vCPUs (AMD EPYC)."]}